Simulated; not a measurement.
{"material": "amorphous Si₈₂Y₁₈ oxide", "nominal_atomic_percent": {"O": 65.64, "Si": 28.18, "Y": 6.19}, "how_its_cells_were_made": "The learned potential PET-MAD-S 1.6 cooled 6 melts of about 99 atoms (starting temperature 4100 to 4400 K) at 90 to 96 K/ps, with its pressure corrected to DFT's, to 45% of their starting temperature, and then to 300 K in a few ps. VASP, in r²SCAN+rVV10 without spin, then relaxed each glass's atoms and volume at 0 K. Springs kept the hot anions from pairing. So fast a quench leaves more disorder than a real glass has, and the composition may really crystallise or unmix.", "cell": "Number 3 of 6. One cell's values scatter about the glass's.", "atoms_in_the_cell": {"O": 65, "Si": 28, "Y": 6}, "structure": {"method": "A learned potential's quench, last relaxed in r²SCAN+rVV10 by our DFT code.", "cubic_cell_side_angstrom": 11.23, "positions_angstrom": {"O": [[1.78, 3.55, 6.93], [9.01, 1.54, 5.26], [8.47, 1.29, 7.81], [10.3, 6.71, 10.07], [8.33, 6.3, 6.7], [4.76, 10.52, 6.21], [1.23, 7.78, 7.58], [9.21, 1.04, 2.64], [2.98, 5.94, 6.48], [1.06, 0.15, 9.91], [2.07, 2.33, 11.18], [6.09, 5.76, 2.14], [6.37, 4.82, 5.54], [3.84, 8.23, 7.31], [4.13, 3.57, 5.94], [0.77, 2.48, 8.96], [6.07, 7.93, 10.83], [8.42, 2.22, 0.33], [10.91, 2.21, 0.87], [7.74, 9.13, 5.78], [0.28, 5.54, 5.79], [7.4, 4.68, 0.18], [2.15, 4.42, 4.46], [5.87, 2.38, 4.41], [7.3, 3.12, 9.31], [1.48, 3.52, 2.21], [3.43, 7.3, 0.86], [9.54, 4.14, 10.1], [6.31, 3.11, 1.92], [8.58, 8.63, 11.09], [9.97, 7.91, 4.58], [1.29, 9.57, 4.6], [9.39, 3.65, 2.34], [3.8, 9.03, 4.28], [4.37, 10.22, 8.93], [1.86, 6.97, 4.13], [7.09, 8.26, 2.09], [10.05, 8.97, 6.92], [6.65, 10.35, 0.72], [2.43, 10.49, 7.16], [3.01, 6.39, 9.05], [9.65, 10.39, 4.43], [3.29, 1.4, 9.05], [11.09, 5.43, 3.19], [5.13, 0.78, 2.39], [2.18, 9.48, 11.12], [10.33, 3.03, 6.99], [10.86, 0.46, 6.95], [2.16, 1.73, 4.2], [1.97, 8.81, 2.38], [10.96, 9.25, 10.16], [8.71, 6.19, 2.29], [8.78, 4.91, 4.53], [0.6, 4.61, 11.19], [6.37, 2.61, 6.93], [3.94, 3.15, 2.89], [7.18, 11.16, 3.95], [0.12, 10.65, 1.23], [4.23, 9.78, 1.52], [6.0, 0.95, 8.85], [4.78, 4.55, 0.18], [10.72, 7.87, 1.21], [4.64, 0.57, 11.07], [7.07, 6.93, 4.29], [0.1, 4.97, 8.51]], "Si": [[1.85, 1.59, 9.76], [9.29, 9.08, 5.46], [9.7, 1.53, 6.74], [8.66, 0.47, 4.08], [7.06, 1.97, 8.21], [9.52, 5.05, 3.11], [0.41, 3.51, 7.78], [6.06, 4.5, 1.1], [2.69, 7.09, 7.66], [5.21, 10.99, 1.11], [2.43, 3.07, 3.4], [9.46, 2.23, 1.58], [10.1, 8.07, 11.01], [2.8, 4.42, 6.08], [7.67, 5.77, 5.37], [0.74, 10.24, 11.08], [4.6, 0.5, 9.47], [3.0, 8.78, 1.1], [0.91, 5.7, 4.37], [5.33, 2.31, 2.89], [3.92, 9.84, 7.42], [0.94, 3.2, 0.73], [5.73, 3.36, 5.69], [8.15, 3.51, 10.6], [10.78, 5.14, 10.07], [7.07, 8.77, 0.48], [2.34, 8.5, 3.94], [7.24, 6.76, 2.68]], "Y": [[10.92, 9.22, 2.86], [6.07, 9.49, 4.64], [2.78, 11.11, 5.1], [10.4, 6.77, 7.07], [4.51, 6.47, 10.53], [0.42, 9.97, 7.92]]}}, "density": {"method": "The volume that VASP's r²SCAN+rVV10 gave after the learned potential's quench.", "known_error": "It was 4% from the measured density (root mean square) in 45 oxide glasses and dense films.", "g_per_cm3": 2.77}, "thermal_conductivity": {"method": "Calculated by the harmonic theory of Allen and Feldman, in r²SCAN+rVV10 without spin, by our plane-wave PAW DFT code. That relaxed the cell's atoms again at its volume, to 0.003 eV/Å, and found its force constants by perturbation theory, at 500 eV and Γ. They were interpolated to 4×4×4 wavevectors, with the long-ranged forces of the Born charges. A mode's diffusivity sums its couplings to the others by the heat flux, and we gave that sum's delta function a Gaussian's standard deviation of 1.4 meV, which is four spacings of the lower half of the modes. The modes have Bose–Einstein statistics, and the structure is frozen at every temperature. Anharmonicity, the long free paths of sound waves, any electrons' heat and a film's interfaces are left out.", "known_error": "It usually reads low, and it failed its check on films. For about 55 bulk oxide glasses at room temperature, it gave a median 0.8 of the measured value, and 0.65 to 1.1 for eight in ten. About a quarter of those were measured as diffusivities, which we multiplied by our own heat capacities. For 19 oxide and nitride films the median was 0.8 too, but that range was 0.5 to 1.6, and it predicted the changes between one laboratory's films no better than assuming none. In–Zn and In–Ga–Zn oxides read 0.45 to 0.75, and no oxide of Hf or Zr could be checked. Other temperatures are nearly unchecked, and the cold values can be much lower still, as Si₃N₄'s was at 100 K.", "at_300_k_w_per_m_k": 0.814, "along_x_y_and_z_at_300_k_w_per_m_k": [0.818, 0.799, 0.824], "by_temperature_w_per_m_k": {"100 K": 0.417, "150 K": 0.569, "200 K": 0.677, "250 K": 0.755, "300 K": 0.814, "400 K": 0.895, "500 K": 0.947, "600 K": 0.981}}, "dielectric_response": {"method": "Perturbation theory in r²SCAN+rVV10 by our DFT code, on a shifted 2×2×2 mesh, with the ions' part from the harmonic modes at Γ. One soft mode can dominate that part in a cell.", "known_error": "These weren't themselves checked against measurements. In 356 oxide cells both constants were a median 2% above those of a method in VASP, whose static constant erred by about 25% against measured oxides. That one was 1.6 to 1.8 times too high for five of nine films with much La or Zr, and only 0.4 to 0.6 of the four highest measured constants, those of Nb₂O₅, SrTa₂O₆, LaLuO₃ and a bismuth borate.", "electronic_dielectric_constant": 2.44, "static_dielectric_constant": 7.07, "mean_born_charges_e": {"O": -1.73, "Si": 3.27, "Y": 3.47}}, "run_times": ["r²SCAN+rVV10 relaxation, perturbation theory with a field and Allen–Feldman sums in our DFT code (99 atoms): 463 s on 16 vCPUs (AMD EPYC)."]}